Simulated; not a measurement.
{"formula": "CaMnGa3", "space_group": "I-4m2", "property": "relaxed structure and formation energy", "method": {"name": "r²SCAN", "program": "dft", "known_error": "On magnetic metals in our tests, it missed measured formation enthalpies by 0.08 eV per atom and volumes by 2% on average. Its competing phases and elements may have used any of our builds. Put on one zero, their energies agreed within 0.13 meV per atom in nine of ten, but about one magnetic run in fifty ended in another state."}, "notes": ["A learned potential took the relaxation's first steps, and DFT finished it. No distortion of lower symmetry was looked for, except any that an order of spins or orbitals brings, so the crystal may be unstable against one.", "The hull is built from a list of measured and predicted phases of these elements, in the same method. Most of those were relaxed by a learned potential and then loosely by DFT, which in a few left the potential's cell as it was.", "In our tests the cohesive energies of 22 transition metals missed by 0.4 eV per atom on average, and a compound carries its elements' errors in proportion.", "The states at the Fermi level are averaged over about 0.1 eV.", "A label such as Ga1 counts that element's sites, in the structure's order.", "Our list of phases has no other structure of this formula, so none was compared.", "r²SCAN can give a metal moments that are too large, or that the real one lacks, and can choose the wrong order."], "values": {"formation_energy_eV_per_atom": -0.427, "energy_above_hull_meV_per_atom": 28, "cohesive_energy_eV_per_atom": 3.19, "band_gap_eV": 0.0, "states_at_fermi_level_per_eV_per_atom": 0.28, "unenhanced_sommerfeld_coefficient_mJ_per_K2_per_mol_of_atoms": 0.65, "density_g_per_cm3": 5.24, "volume_Å3_per_atom": 19.29, "magnetic_order": "antiferromagnetic", "kind_of_order_is_decided_in_this_method": true, "net_moment_μB_per_formula_unit": 0.0, "dimensions_of_bonding": 3, "is_polar": false, "nearest_neighbours_Å": {"Ga–Ga": 2.49, "Mn–Ga": 2.58, "Ca–Ga": 3.2}, "neighbours": {"Ca": "12 Ga (8 at 3.20 and 4 at 3.47 Å) and 4 Mn at 3.47 Å", "Mn": "8 Ga (4 at 2.58 and 4 at 2.95 Å) and 4 Ca at 3.47 Å [distorted cuboctahedron]", "Ga1": "4 Ga at 2.58 Å, 4 Mn at 2.95 Å and 4 Ca at 3.47 Å [distorted cuboctahedron]", "Ga2": "3 Ga (1 at 2.49 and 2 at 2.58 Å), 2 Mn at 2.58 Å and 4 Ca at 3.20 Å"}, "lowest_mixture_of_other_formulas": [{"formula": "CaGa2", "space_group": "P6_3/mmc", "share_of_atoms": 0.6, "formation_energy_eV_per_atom": -0.601, "structure_is_from": "the Materials Project"}, {"formula": "MnGa", "space_group": "P4/mmm", "share_of_atoms": 0.4, "formation_energy_eV_per_atom": -0.236, "structure_is_from": "the Materials Project"}], "energy_above_that_mixture_meV_per_atom": 28}, "structure": {"cell": {"a": 4.174, "c": 11.072}, "sites": [["Ca", "2a", 0, 0, 0], ["Mn", "2c", 0, 0.5, 0.25], ["Ga", "2d", 0, 0.5, 0.75], ["Ga", "4e", 0, 0, 0.3875]], "relaxed_in": "r²SCAN", "before_relaxation": {"source": "a calculated one from the Alexandria database", "space_group": "I-4m2", "cell": {"a": 4.172, "c": 11.103}, "sites": [["Ca", "2a", 0, 0, 0], ["Mn", "2c", 0, 0.5, 0.25], ["Ga", "2d", 0, 0.5, 0.75], ["Ga", "4e", 0, 0, 0.3862]]}}, "notes_on_the_results": {"notes": ["The formation energy is relative to fcc Ca, antiferromagnetic δ-Mn (lower in r²SCAN than its usual form) and α-Ga."]}, "run_times": {"relaxation_and_ground_state": ["The learned potential PET-OMat, first guess at the structure, which DFT may not use (5 atoms): 10 s on 4 vCPUs (AMD EPYC).", "r²SCAN single point, 7 runs (spin-polarised): from 11 s (5 atoms, 100 k-points) to 63 s (10 atoms, 256 k-points, light settings) on 4 vCPUs (Intel Xeon), summing to 3.6 min.", "r²SCAN single point, 2 runs (10 atoms, spin-polarised): 11 s (432 k-points) and 13 s (288 k-points, light settings) on 16 vCPUs.", "r²SCAN relaxation (5 atoms, 400 k-points, spin-polarised, 6 steps): 37 s on 4 vCPUs (Intel Xeon).", "r²SCAN relaxation, 3 runs (spin-polarised): from 9 s (5 atoms, 864 k-points, 4 steps) to 20 s (10 atoms, 200 k-points, 5 steps) on 16 vCPUs, summing to 40 s.", "r²SCAN single point with band energies (10 atoms, 432 k-points, bands at 115 k-points, spin-polarised): 83 s on 16 vCPUs (Intel Xeon).", "Together these used 57 vCPU-minutes."]}}